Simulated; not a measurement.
{"formula": "Sr3Pd3Ag", "space_group": "Cmcm", "property": "orbital make-up of the electronic states", "method": {"name": "r²SCAN, with Löwdin's projections of the states", "program": "our DFT code", "known_error": "In our tests on 61 crystals, our DFT code and VASP agreed within 0.05 eV on a centre and 1 point on a share nine times in ten, but another choice of orbitals often changes a share by 10 to 60% of itself, and typically moves a centre by 0.1 eV, or by 0.3 for an early metal's d and 0.7 for a metal's p."}, "notes": ["Our DFT code projects the states on free atoms' orbitals, made orthogonal by Löwdin's method, and our own script averages over energy, so counts and shares are approximate.", "A shell's centre is the mean energy of the middle 80% of its filled states, over all its element's atoms, and its marks are the means around their 10% and 90% points. Its count includes its share of the bonds, so a formally empty shell has one too.", "Energies are from the Fermi level, and states are counted down to −12 eV. A shell may have gaps between its marks, so its centre is a mean and needn't be a level. Weight in a distant band can pull a mark far out, and the centre too.", "Densities of states are of both spins, and are converged to about 5%, except beside narrow peaks and in dips. Those at the Fermi level are averaged over about 0.1 eV, so beside a steep edge they take in its tail.", "The rest of the states lies in shells that aren't named, such as most elements' outer s, or in no orbital, as between the atoms. Most metals' empty p shells aren't projected on, so their neighbours' counts and shares take in part of that weight.", "The empty d shell of Sr is projected on for the shares, and not for the counts.", "The d shell of Sr is wide enough to take in part of the neighbours' states, so its weight at the Fermi level can be too high."], "values": {"filled_shells": {"Pd 4d": {"electrons_per_atom": 9.7, "centre_eV": -2.61, "lower_mark_eV": -3.6, "upper_mark_eV": -1.7}, "Ag 4d": {"electrons_per_atom": 9.9, "centre_eV": -4.77, "lower_mark_eV": -5.1, "upper_mark_eV": -3.3}}, "states_at_the_fermi_level_per_eV_per_atom": 0.39, "mean_states_per_eV_per_atom_in_ranges_from_the_fermi_level": {"−1.5 to 0 eV": 0.41, "−0.3 to 0 eV": 0.43, "0 to 0.3 eV": 0.39, "0 to 1.5 eV": 0.5}, "shares_at_the_fermi_level_percent": {"Sr 4d": 44, "Pd 4d": 16, "Ag 4d": 2, "the rest": 38}, "states_at_the_fermi_level_per_eV_per_atom_of_its_element": {"Sr 4d": 0.4, "Pd 4d": 0.14, "Ag 4d": 0.048}}, "structure": {"cell": {"a": 4.524, "b": 10.862, "c": 14.481}, "sites": [["Sr", "4c", 0, 0.0106, 0.25], ["Sr", "8f", 0, 0.292, 0.1017], ["Pd", "4c", 0, 0.7125, 0.25], ["Pd", "8f", 0, 0.4187, 0.5893], ["Ag", "4a", 0, 0, 0]], "relaxed_in": "r²SCAN", "starting_structure": "a calculated one from the Alexandria database"}, "ground_state": {"method": "r²SCAN", "program": "our DFT code", "energy_above_hull_meV_per_atom": 14, "magnetic_order": "none"}, "notes_on_the_results": {"notes": ["Within 1.5 eV of the Fermi level the density of states, per eV and atom and averaged over about 0.1 eV, is highest (1.11) at the lower end of that range. Within 1.5 eV of the Fermi level it is lowest (0.21) at −1.05 eV."]}, "run_times": {"this_property": ["Our DFT code, r²SCAN single point with density of states, 2 runs (14 atoms, 243 k-points, 1,280-point k-mesh for the density of states): 38 to 61 s each on 16 vCPUs (AMD EPYC).", "Of these, the runs added for the analysis of the shells (methods run: r²SCAN) used 16 vCPU-minutes.", "Of these, the runs added for the analysis of the Fermi level (methods run: r²SCAN) used 10 vCPU-minutes.", "A calculation may also rest on runs that weren't added for it."]}}